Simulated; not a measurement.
{"material": "amorphous Hf₅₃Ta₃₀Ti₁₇ oxide", "family": "amorphous high-κ oxides", "design": {"base": "Hf", "second": "Ta", "second_percent": 30, "third": "Ti", "third_percent": 17, "fourth": null, "fourth_percent": 0, "nitrogen": 0}, "nominal_atomic_percent": {"Hf": 16.83, "O": 68.25, "Ta": 9.52, "Ti": 5.4}, "method": "One cell of this glass, which learned potentials quenched from the melt and DFT then relaxed. One cell's values scatter about the glass's. Springs kept the hot anions from pairing. So fast a quench leaves more disorder than a real glass has, and the composition may really crystallise or unmix. VASP then calculated the cells in r²SCAN+rVV10 at one k-point, without spin. A cell counts as relaxed if no force is over 0.15 eV/Å. A learned potential proposes how the ions follow a strain or a field, and directions in which it slides are pinned. That can leave one cell's modulus a fifth too high. The moduli are Voigt's averages, an upper bound. Neighbours are counted within 1.32 times the cation's usual distance to its three nearest anions, and their means are over the cations. The mean bond length averages each kind of bond's median. The formation energy is from the elements' crystals and molecules, whose runs had their own cutoff and k-meshes, with no correction. The electrons' responses are plain r²SCAN's. The spectrum is of independent electrons on a finer mesh, with the empty bands raised by HSE06's shift. Tauc's line is fitted where α is 30,000 to 200,000 per cm, and no gap is given where it ends well below the cells' lowest transitions. The index is at 633 nm, from ε∞ in a finite field, with that spectrum's dispersion.", "check_against_measurements": {"summary": "Against measurements on dense films and bulk glasses of oxides and oxynitrides, this method's mean error, and its root-mean-square error in a change, were: density 1% low and 5% (45 cases); Young's modulus 18% low and 21% (29 cases); index 1% high and 3% (34 cases); dielectric constant κ 3% low and 37% (76 cases); Tauc gap 13% low and 23% (31 cases, and 1 with no value). Over amorphous materials of all sorts, they were 1% high and 2% for 50 bond lengths, and 1% high and 13% for 53 coordination numbers. No formation energy or thermal conductivity was compared.", "properties": {"density": {"bar": "met", "least_change_taken_as_resolved": "12%"}, "Young's modulus": {"bar": "missed, with an error in a change of 21% (23% among films), against a bar of 11% and 64% for predicting no change", "least_change_taken_as_resolved": "26%"}, "refractive index": {"bar": "missed, with an error in a change of 4.1% among films, against a bar of 3.5% and 19% for predicting no change", "least_change_taken_as_resolved": "7%"}, "dielectric constant κ": {"bar": "missed, with an error in a change of 37% (45% among films), against a bar of 15% and 90% for predicting no change", "least_change_taken_as_resolved": "57%"}, "Tauc gap": {"bar": "missed, with an error in a change of 23%, against a bar of 9% and 39% for predicting no change", "least_change_taken_as_resolved": "26%"}, "mean bond length": {"bar": "missed, with an error in a change of 2.7% among films, against a bar of 2% and 22% for predicting no change", "least_change_taken_as_resolved": "4%"}, "mean coordination number": {"bar": "missed, with an error in a change of 13% (15% among films), against a bar of 10% and 69% for predicting no change", "least_change_taken_as_resolved": "17%"}}}, "atoms_in_the_cell": {"Hf": 17, "O": 69, "Ta": 10, "Ti": 5}, "density_g_per_cm3": 8.342, "youngs_modulus_gpa": 121.556, "mean_coordination": 6.062, "mean_bond_length_angstrom": 2.041, "formation_energy_ev_per_atom": -3.423, "static_dielectric_constant": 23.694, "refractive_index": 2.179, "tauc_gap_ev": 4.507, "bulk_modulus_gpa": 84.076, "shear_modulus_gpa": 48.274, "electronic_dielectric_constant": 4.568, "hse06_gap_between_levels_at_gamma_ev": 4.524, "failures": [], "structure_from_the_learned_potential": {"cubic_cell_side_angstrom": 10.771, "positions_angstrom": {"Hf": [[3.956, 1.852, 6.544], [9.752, 7.336, 7.446], [1.897, 1.841, 9.324], [0.512, 10.589, 1.06], [7.854, 6.187, 2.305], [4.101, 2.667, 1.552], [6.599, 7.404, 8.692], [10.593, 9.104, 4.593], [1.028, 6.411, 2.15], [4.773, 9.647, 6.303], [8.662, 3.978, 6.88], [0.549, 3.144, 2.613], [4.094, 9.87, 9.471], [2.755, 0.618, 3.782], [8.201, 9.862, 2.424], [0.981, 5.347, 10.066], [4.368, 4.597, 8.206]], "O": [[1.306, 7.778, 3.818], [1.944, 6.281, 5.792], [3.115, 6.763, 2.539], [8.582, 6.819, 9.213], [9.798, 6.327, 3.065], [10.406, 2.178, 4.325], [0.435, 3.269, 9.559], [7.113, 6.303, 4.271], [4.703, 3.768, 6.299], [0.27, 1.733, 1.322], [4.247, 6.41, 7.346], [5.834, 6.709, 1.872], [10.067, 5.348, 6.882], [2.258, 10.668, 9.977], [2.124, 10.5, 2.102], [0.459, 8.915, 10.56], [0.987, 4.955, 3.725], [0.605, 6.724, 8.599], [9.061, 4.411, 4.867], [7.67, 5.004, 0.705], [0.992, 4.547, 1.225], [4.374, 8.805, 0.573], [6.387, 9.1, 3.242], [9.965, 7.341, 5.444], [8.212, 1.813, 10.612], [8.563, 8.837, 4.161], [8.285, 7.887, 1.393], [4.316, 5.693, 4.477], [5.63, 0.364, 9.774], [9.738, 9.054, 8.687], [8.01, 2.282, 5.782], [1.143, 0.491, 7.616], [5.294, 8.837, 8.15], [3.756, 0.119, 7.695], [2.202, 1.902, 5.521], [6.612, 10.417, 1.194], [10.049, 2.362, 7.287], [5.295, 7.908, 5.27], [10.767, 0.665, 9.742], [6.601, 3.644, 3.918], [3.128, 2.272, 10.758], [10.303, 9.802, 2.683], [5.773, 3.758, 9.361], [0.707, 8.578, 7.008], [9.74, 10.674, 5.849], [3.088, 8.465, 6.107], [2.292, 6.52, 0.287], [2.578, 8.549, 8.735], [4.515, 0.747, 2.42], [10.419, 6.623, 0.422], [8.042, 0.953, 3.221], [9.221, 3.543, 2.417], [3.75, 9.097, 3.573], [2.561, 2.497, 2.908], [1.244, 10.529, 4.81], [5.198, 6.384, 9.842], [3.169, 2.842, 8.143], [4.182, 4.629, 1.117], [8.471, 3.678, 8.952], [6.883, 4.982, 6.765], [6.826, 9.886, 5.925], [6.087, 2.683, 1.167], [2.536, 5.291, 8.7], [9.064, 10.064, 0.471], [4.331, 0.443, 5.08], [8.265, 0.653, 8.412], [7.342, 8.882, 9.809], [5.963, 1.288, 6.996], [7.659, 7.591, 6.892]], "Ta": [[9.563, 2.015, 9.116], [9.352, 8.165, 10.504], [4.95, 9.694, 2.192], [2.375, 7.001, 7.483], [0.872, 9.642, 8.666], [4.292, 6.444, 0.864], [5.902, 4.911, 5.087], [8.468, 2.633, 3.843], [3.207, 7.323, 4.458], [7.102, 3.469, 10.619]], "Ti": [[10.427, 5.653, 4.81], [7.55, 0.67, 6.658], [7.108, 8.125, 5.113], [7.285, 10.746, 10.262], [0.358, 1.103, 5.881]]}}, "structure_relaxed_by_dft": {"cubic_cell_side_angstrom": 10.719, "positions_angstrom": {"Hf": [[3.936, 1.865, 6.537], [9.707, 7.304, 7.388], [1.917, 1.826, 9.321], [0.52, 10.525, 1.041], [7.842, 6.147, 2.303], [4.107, 2.679, 1.601], [6.563, 7.306, 8.557], [10.539, 9.071, 4.591], [1.025, 6.386, 2.111], [4.72, 9.599, 6.247], [8.595, 3.979, 6.875], [0.538, 3.13, 2.59], [4.088, 9.803, 9.418], [2.748, 0.598, 3.765], [8.163, 9.815, 2.401], [0.958, 5.309, 9.995], [4.382, 4.583, 8.223]], "O": [[1.293, 7.749, 3.792], [1.922, 6.239, 5.75], [3.112, 6.799, 2.501], [8.533, 6.757, 9.124], [9.782, 6.294, 3.022], [10.331, 2.186, 4.297], [0.442, 3.247, 9.507], [7.095, 6.283, 4.252], [4.709, 3.76, 6.304], [0.302, 1.737, 1.26], [4.253, 6.366, 7.285], [5.829, 6.712, 1.839], [10.035, 5.309, 6.868], [2.255, 10.6, 9.942], [2.143, 10.428, 2.075], [0.454, 8.848, 10.511], [1.008, 4.926, 3.696], [0.615, 6.71, 8.538], [8.998, 4.401, 4.859], [7.644, 5.004, 0.682], [0.968, 4.524, 1.202], [4.34, 8.735, 0.556], [6.357, 9.053, 3.254], [9.914, 7.277, 5.392], [8.19, 1.774, 10.572], [8.542, 8.772, 4.118], [8.256, 7.853, 1.396], [4.246, 5.627, 4.415], [5.608, 0.362, 9.713], [9.687, 9.005, 8.633], [7.937, 2.298, 5.776], [1.15, 0.503, 7.575], [5.269, 8.775, 8.082], [3.734, 0.115, 7.656], [2.167, 1.92, 5.512], [6.567, 10.328, 1.172], [9.992, 2.361, 7.244], [5.256, 7.804, 5.244], [10.718, 0.624, 9.682], [6.527, 3.663, 3.956], [3.143, 2.247, 0.037], [10.257, 9.79, 2.674], [5.747, 3.659, 9.362], [0.676, 8.563, 6.924], [9.683, 10.629, 5.818], [3.054, 8.417, 6.091], [2.273, 6.482, 0.273], [2.564, 8.505, 8.678], [4.511, 0.743, 2.423], [10.345, 6.569, 0.394], [7.974, 0.943, 3.235], [9.138, 3.542, 2.386], [3.738, 9.101, 3.623], [2.531, 2.477, 2.907], [1.237, 10.493, 4.795], [5.153, 6.288, 9.745], [3.186, 2.831, 8.158], [4.157, 4.626, 1.147], [8.437, 3.661, 8.932], [6.829, 5.061, 6.838], [6.765, 9.851, 5.858], [6.101, 2.665, 1.261], [2.529, 5.264, 8.66], [9.011, 10.017, 0.448], [4.323, 0.487, 5.064], [8.227, 0.631, 8.375], [7.295, 8.795, 9.728], [5.934, 1.272, 7.002], [7.653, 7.611, 6.82]], "Ta": [[9.531, 2.005, 9.085], [9.285, 8.104, 10.438], [4.933, 9.643, 2.178], [2.367, 6.953, 7.449], [0.864, 9.605, 8.613], [4.277, 6.443, 0.841], [5.843, 4.961, 5.115], [8.371, 2.645, 3.828], [3.178, 7.288, 4.433], [7.086, 3.422, 10.615]], "Ti": [[10.406, 5.609, 4.798], [7.515, 0.663, 6.621], [7.067, 8.111, 5.051], [7.265, 10.65, 10.168], [0.361, 1.144, 5.853]]}}, "run_times": ["melt and quench on the learned potential PET-MAD-S 1.6 (with VASP's single points, to correct its pressure), 6 runs (97 to 104 atoms): 6,813 to 10,330 s each on 4 vCPUs (AMD EPYC, Intel Xeon).", "r²SCAN+rVV10 relaxation in VASP, 6 runs (97 to 104 atoms): 703 to 1,590 s each on 16 vCPUs (AMD EPYC).", "r²SCAN response to a field in VASP, 4 runs (97 to 104 atoms): 1,321 to 2,074 s each on 16 vCPUs (AMD EPYC, Intel Xeon).", "r²SCAN+rVV10 force constants in VASP, 4 runs (97 to 104 atoms): 611 to 1,271 s each on 16 vCPUs (AMD EPYC, Intel Xeon).", "r²SCAN+rVV10 elastic constants in VASP, 6 runs (97 to 104 atoms): 944 to 2,482 s each on 16 vCPUs (AMD EPYC, Intel Xeon).", "HSE06 levels in VASP, 4 runs (97 to 104 atoms): 312 to 400 s each on 16 vCPUs (AMD EPYC).", "r²SCAN optical spectrum in VASP, 4 runs (97 to 104 atoms): 595 to 2,404 s each on 16 vCPUs (AMD EPYC)."]}